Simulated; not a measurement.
{"formula": "CuRh2S4", "space_group": "Fd-3m", "property": "sound speeds, the Debye temperature, and rough estimates of the thermal conductivity", "method": {"name": "Christoffel's equation for sound, starting from the crystal as relaxed in revPBE", "program": "dft", "run_in": "revPBE", "by_quantity": ["Debye temperature, longitudinal speed of sound, transverse speed of sound: revPBE, from the elastic constants"], "in_general": "The elastic constants, from strained cells in the ground state's own method, give the speeds and the Debye temperature. Cahill's model gives the conductivity of a glass, and Slack's formula a rough one for the crystal, with no scattering calculated and the anharmonicity guessed from Poisson's ratio. In our test on 51 measured crystals, with r²SCAN's elastic constants, Slack's was typically off by a factor of 2.6, either way. The ground state's own program gives the stresses. Our own scripts fit the elastic constants to them, and apply the published formulas."}, "structure": {"origin_choice": 2, "cell": {"a": 9.932}, "sites": [["Cu", "8a", 0.125, 0.125, 0.125], ["Rh", "16d", 0.5, 0.5, 0.5], ["S", "32e", 0.26, 0.26, 0.26]], "relaxed_in": "revPBE", "starting_structure": "a measured one from the Crystallography Open Database"}, "values": {"longitudinal_sound_speed_of_a_polycrystal_in_km/s": 5.16, "shear_sound_speed_of_a_polycrystal_in_km/s": 2.47, "Debye_mean_of_the_sound_speeds_in_km/s": 2.77, "highest_sound_speed_in_any_direction_in_km/s": 5.32, "lowest_sound_speed_in_any_direction_in_km/s": 2.32, "acoustic_impedance_of_a_polycrystal_in_MRayl": 27.8, "Debye_temperature_from_the_elastic_constants_in_K": 318, "least_lattice_thermal_conductivity_at_300_K_by_Cahill's_model_in_W/(m_K)": 0.76, "lattice_thermal_conductivity_at_300_K_by_Slack's_formula_in_W/(m_K)": null}, "notes_on_the_results": {"notes": ["Sound, from the elastic constants by the DFT code's revPBE: in a polycrystal 5.16 km/s lengthwise and 2.47 in shear, from a bulk modulus of 99.9 GPa, a shear modulus of 32.8 GPa and a density of 5.39 g/cm³. Its acoustic impedance is 27.8 MRayl.", "The three waves' speeds in km/s are 5.32, 2.32 and 2.32 along a. Over all directions they range from 2.32 to 5.32.", "Debye temperature: 318 K, from a mean speed of 2.77 km/s, which is over the single crystal's directions and weights the slowest waves most.", "Cahill's model gives 0.76 W/(m K) at 300 K for the conductivity that its lattice would have as a glass, which is roughly the least that it could have.", "In revPBE it is a metal, whose electrons carry and scatter heat, so Slack's estimate is left out."]}, "run_times": {"this_calculation": ["revPBE relaxation in a fixed cell for the elastic constants, 2 runs (14 atoms, 10×10×10 k-mesh, 5 steps): 67 s to 2.0 min each on 16 vCPUs."]}}